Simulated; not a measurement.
{"formula": "Ti5InGa2", "space_group": "I4/mcm", "property": "magnetic ordering temperature, exchange couplings and magnons", "method": {"name": "r²SCAN linear response, with a classical Monte Carlo", "program": "The DFT code and UppASD 6.0.2"}, "notes": ["The spins are turned slightly, with all the electrons free to relax, and the energy is mapped on E = −Σ J e·e over pairs of unit vectors, so a positive J favours parallel spins.", "The model leaves out anisotropy, which can hold a collinear order against a small gain.", "The Curie–Weiss temperature is much rougher than an ordering temperature, and can have the wrong sign where couplings compete.", "A coupling's neighbours are the number of such pairs that an atom of its first site has, on average.", "An element's sites are numbered as they come in the structure.", "The remaining notes are on the crystal's structure and ground state.", "r²SCAN can give a metal moments that are too large, or that the real one lacks, and can choose the wrong order."], "caution": "Some of these results are doubtful; see the notes after them.", "values": {"neel_temperature_K": null, "mean_field_temperature_K": null, "curie_weiss_temperature_K": 438, "model_keeps_the_order": false, "magnon_bandwidth_meV": null, "mean_spins_with_what_they_induce_μB": {"Ti2": 1.73}, "chief_couplings": [{"pair": "Ti2–Ti2", "distance_Å": 2.92, "neighbours": 1, "spins": "parallel", "J_meV": 37.7}, {"pair": "Ti2–Ti2", "distance_Å": 3.14, "neighbours": 1, "spins": "parallel", "J_meV": -12.5}, {"pair": "Ti2–Ti2", "distance_Å": 3.21, "neighbours": 2, "spins": "opposed", "J_meV": -2.0}, {"pair": "Ti2–Ti2", "distance_Å": 3.49, "neighbours": 1, "spins": "parallel", "J_meV": 0.0}, {"pair": "Ti2–Ti2", "distance_Å": 3.68, "neighbours": 4, "spins": "opposed", "J_meV": -4.4}, {"pair": "Ti2–Ti2", "distance_Å": 4.69, "neighbours": 1, "spins": "parallel", "J_meV": 12.9}, {"pair": "Ti2–Ti2", "distance_Å": 5.07, "neighbours": 4, "spins": "opposed", "J_meV": 4.4}, {"pair": "Ti2–Ti2", "distance_Å": 5.21, "neighbours": 2, "spins": "parallel", "J_meV": 6.7}, {"pair": "Ti2–Ti2", "distance_Å": 6.27, "neighbours": 2, "spins": "parallel", "J_meV": 11.5}, {"pair": "Ti2–Ti2", "distance_Å": 6.27, "neighbours": 2, "spins": "parallel", "J_meV": -2.9}]}, "structure": {"cell": {"a": 6.932, "c": 11.63}, "sites": [["Ti", "4c", 0, 0, 0], ["Ti", "16l", 0.16, 0.66, 0.1501], ["In", "4a", 0, 0, 0.25], ["Ga", "8h", 0.3612, 0.8612, 0]], "relaxed_in": "r²SCAN", "starting_structure": "a calculated one from the Alexandria database"}, "ground_state": {"method": "r²SCAN", "program": "dft", "energy_above_hull_meV_per_atom": 66, "magnetic_order": "antiferromagnetic"}, "notes_on_the_results": {"notes": ["With all its spins parallel, the crystal lies 5.2 meV per spin above this order in r²SCAN, which is far more than in the model. So its spins don't follow the model, and none of these values can be relied on.", "In this calculation it is a metal.", "All of one atom's couplings add up to: Ti2 +85.3 meV. In such a sum each counts as positive where it favours this order. The model fades them out between 12 and 24 Å, and each sum is of the faded ones, though the chief couplings are given whole. Couplings that aren't listed change these sums markedly. In the model, parallel spins lie 14 meV per spin below this order, with the structure held.", "Cooled in UppASD, the model ends in another collinear order, 14 meV per spin below this order. That gain is 24.6% of the cooled state's energy. In that state the Ti2–Ti2 pairs at 3.68 Å that are opposed in this order have a mean cosine of +1.00, and the Ti2–Ti2 pairs at 5.07 Å that are opposed in this order have a mean cosine of +1.00.", "In a classical Monte Carlo (UppASD) the cooled state orders at 320 K, against 438 K in mean field. Since that state isn't the collinear order that was calculated, neither of its temperatures is given as a value. Couplings from small turns may not hold so far from the calculated order, so they suggest only that turning some spins would lower it.", "The response is on a k-mesh of 343 points, with a smearing of 0.1 eV.", "A metal's distant couplings converge slowly. In our test on 142 metals of up to 16 atoms, by the force theorem, a k-mesh 1.5 times as fine, with the couplings faded out by 36 Å, changed the mean-field temperature by a median 1%. It changed those stiffnesses and magnon speeds that we would give as values by a median 3%, and one in ten by over 14%, and it reversed the order's stability against small turns in 9 of the metals."]}, "run_times": {"this_property": ["r²SCAN single point (16 atoms, 75 k-points, spin-polarised, light settings): 37 s on 4 vCPUs (Intel Xeon).", "r²SCAN single point with exchange couplings (16 atoms, 7×7×7 k-mesh, spin-polarised): 47 min on 16 vCPUs (Intel Xeon).", "UppASD, classical Heisenberg Monte Carlo temperature scan with the model's ground state (8 spins and 6,608 couplings per cell, supercells of some thousands of spins): 8.2 min on 4 vCPUs (AMD EPYC).", "Together these used 13 vCPU-hours."]}}